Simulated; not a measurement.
{"formula": "Cr3SiB4", "space_group": "Pmmm", "property": "relaxed structure and formation energy", "method": {"name": "r²SCAN", "program": "dft", "known_error": "On magnetic metals in our tests, it missed measured formation enthalpies by 0.08 eV per atom and volumes by 2% on average. Its competing phases and elements may have used one too. Put on one zero, their energies agreed within 0.13 meV per atom in nine of ten, but about one magnetic run in fifty ended in another state."}, "notes": ["A learned potential took the relaxation's first steps, and DFT finished it. No distortion of lower symmetry was looked for, except any that an order of spins or orbitals brings, so the crystal may be unstable against one.", "The hull is built from a list of measured and predicted phases of these elements, in the same method. Most of those were relaxed by a learned potential and then loosely by DFT, which in a few left the potential's cell as it was.", "In our tests the cohesive energies of 22 transition metals missed by 0.4 eV per atom on average, and a compound carries its elements' errors in proportion.", "The states at the Fermi level are averaged over about 0.1 eV.", "A label such as Cr1 counts that element's sites, in the structure's order.", "Our list of phases has no other structure of this formula, so none was compared.", "r²SCAN puts the magnetic metals Cr, Fe and Co too low in energy beside many of their compounds, so one that has been made can seem unstable, most of all where that element is among its competing phases. In our tests, the formation energies of CoSb, Co₂P, Zr₂Co, HfCo₂, FeGe, FeSi and Cr₃Si lay about 0.1 to 0.2 eV per atom above measured ones, but those of Pt's alloys with Cr or Fe (CrPt₃, FePt, FePt₃ and Fe₃Pt) lay about as far below.", "r²SCAN can give a metal moments that are too large, or that the real one lacks, and can choose the wrong order."], "structure": {"cell": {"a": 2.947, "b": 2.927, "c": 7.747}, "sites": [["Cr", "1a", 0, 0, 0], ["Cr", "2r", 0, 0.5, 0.3144], ["Si", "1d", 0.5, 0, 0.5], ["B", "2s", 0.5, 0, 0.2287], ["B", "2t", 0.5, 0.5, 0.1111]], "relaxed_in": "r²SCAN", "before_relaxation": {"source": "a calculated one from the Open Quantum Materials Database", "space_group": "Pmmm", "cell": {"a": 2.914, "b": 2.953, "c": 7.784}, "sites": [["Cr", "1a", 0, 0, 0], ["Cr", "2r", 0, 0.5, 0.3142], ["Si", "1d", 0.5, 0, 0.5], ["B", "2s", 0.5, 0, 0.2274], ["B", "2t", 0.5, 0.5, 0.1116]]}}, "values": {"formation_energy_eV_per_atom": -0.317, "energy_above_hull_meV_per_atom": 36, "cohesive_energy_eV_per_atom": 5.3, "band_gap_eV": 0.0, "states_at_fermi_level_per_eV_per_atom": 0.31, "unenhanced_sommerfeld_coefficient_mJ_per_K2_per_mol_of_atoms": 0.73, "density_g_per_cm3": 5.65, "volume_Å3_per_atom": 8.35, "magnetic_order": "antiferromagnetic", "kind_of_order_is_decided_in_this_method": true, "net_moment_μB_per_formula_unit": 0.0, "dimensions_of_bonding": 3, "is_polar": false, "nearest_neighbours_Å": {"B–B": 1.72, "Si–B": 2.1, "Cr–B": 2.16}, "neighbours": {"Cr1": "12 B (8 at 2.25 and 4 at 2.30 Å) and 8 Cr (4 at 2.84, 2 at 2.93 and 2 at 2.95 Å)", "Cr2": "6 B (2 at 2.16 and 4 at 2.18 Å), 4 Si at 2.53 Å and 7 Cr at 2.84 to 2.95 Å", "Si": "2 B at 2.10 Å (180° apart) and 8 Cr at 2.53 Å", "B1": "2 B at 1.72 Å (116° apart), 1 Si at 2.10 Å and 6 Cr (4 at 2.18 and 2 at 2.30 Å)", "B2": "3 B at 1.72 Å and 6 Cr (2 at 2.16 and 4 at 2.25 Å)"}, "shortest_distances_of_other_pairs_Å": {"Si–Si": 2.93}, "lowest_mixture_of_other_formulas": [{"formula": "CrB2", "space_group": "P6/mmm", "share_of_atoms": 0.562, "formation_energy_eV_per_atom": -0.351, "structure_is_from": "the Materials Project"}, {"formula": "CrB", "space_group": "I4_1/amd", "share_of_atoms": 0.25, "formation_energy_eV_per_atom": -0.424, "structure_is_from": "the Materials Project"}, {"formula": "CrSi2", "space_group": "I4/mmm", "share_of_atoms": 0.188, "formation_energy_eV_per_atom": -0.267, "structure_is_from": "the Materials Project"}], "energy_above_that_mixture_meV_per_atom": 36}, "notes_on_the_results": {"notes": ["The formation energy is relative to antiferromagnetic bcc Cr, diamond Si and α-rhombohedral B.", "The CrSi₂ in the mixture lies 21 meV per atom below a measured form, which is in space group P6_422 (COD 1532201).", "The relaxed crystal is itself among the listed phases, one from OQMD."]}, "run_times": {"relaxation_and_ground_state": ["The learned potential PET-OMat, first guess at the structure, which DFT may not use (8 atoms): 8 s on 4 vCPUs (Intel Xeon).", "r²SCAN single point, 11 runs (8 atoms): from 8 s (128 k-points, spin-polarised) to 24 s (704 k-points, spin-polarised, light settings) on 4 vCPUs, summing to 2.7 min.", "r²SCAN single point, 18 runs (spin-polarised): from 8 s (16 atoms, 300 k-points, light settings) to 28 s (16 atoms, 352 k-points, light settings) on 16 vCPUs, summing to 3.8 min.", "r²SCAN relaxation (8 atoms, 616 k-points, spin-polarised, 6 steps): 4 s on one H100 GPU.", "r²SCAN relaxation, 6 runs (spin-polarised): from 12 s (8 atoms, 1,300 k-points, 4 steps) to 22 s (16 atoms, 270 k-points, 9 steps) on 16 vCPUs (AMD EPYC), summing to 1.7 min.", "r²SCAN single point (8 atoms, 600 k-points, spin-polarised, light settings): 38 s on 4 vCPUs (AMD EPYC).", "r²SCAN single point with band energies (16 atoms, 650 k-points, bands at 276 k-points, spin-polarised): 26 s on 16 vCPUs (AMD EPYC).", "Together these used 1.8 vCPU-hours and 4 s of an H100."]}}